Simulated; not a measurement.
{"formula": "Ti4GeSbN2", "space_group": "P-6m2", "property": "relaxed structure and formation energy", "method": {"name": "r²SCAN", "program": "dft", "known_error": "On compounds other than oxides and halides in our tests, it missed measured formation enthalpies by 0.06 eV per atom and volumes by 1.6% on average. Its competing phases and elements may have used any of our builds. Put on one zero, their energies agreed within 0.13 meV per atom in nine of ten, but about one magnetic run in fifty ended in another state."}, "notes": ["A learned potential took the relaxation's first steps, and DFT finished it. No distortion of lower symmetry was looked for, except any that an order of spins or orbitals brings, so the crystal may be unstable against one.", "The values with spin–orbit coupling rest on a further run, with no atom moved. All the others leave it out.", "The hull is built from a list of measured and predicted phases of these elements, in the same method. Most of those were relaxed by a learned potential and then loosely by DFT, which in a few left the potential's cell as it was.", "In our tests the cohesive energies of 22 transition metals missed by 0.4 eV per atom on average, and a compound carries its elements' errors in proportion.", "The states at the Fermi level are averaged over about 0.1 eV.", "A label such as Ti1 counts that element's sites, in the structure's order.", "Our list of phases has no other structure of this formula, so none was compared."], "values": {"formation_energy_eV_per_atom": -1.19, "energy_above_hull_meV_per_atom": 114, "cohesive_energy_eV_per_atom": 5.53, "band_gap_eV": 0.0, "states_at_fermi_level_per_eV_per_atom": 0.81, "unenhanced_sommerfeld_coefficient_mJ_per_K2_per_mol_of_atoms": 1.9, "density_g_per_cm3": 6.27, "volume_Å3_per_atom": 13.7, "magnetic_order": "none", "formation_energy_with_spin_orbit_eV_per_atom": -1.19, "band_gap_with_spin_orbit_eV": 0.0, "states_at_fermi_level_with_spin_orbit_per_eV_per_atom": 0.8, "dimensions_of_bonding": 3, "is_polar": false, "nearest_neighbours_Å": {"Ti–N": 2.11, "Ti–Ge": 2.72, "Ti–Sb": 2.85}, "neighbours": {"Ti1": "3 N at 2.11 Å, 9 Ti (3 at 2.79 and 6 at 3.16 Å) and 3 Sb at 2.85 Å", "Ti2": "3 N at 2.11 Å, 3 Ge at 2.72 Å and 9 Ti (3 at 2.79 and 6 at 3.16 Å)", "Ge": "6 Ti at 2.72 Å [distorted trigonal prism]", "Sb": "6 Ti at 2.85 Å and 6 Sb at 3.16 Å [anticuboctahedron]", "N": "6 Ti at 2.11 Å [NTi₆ octahedron, angles 83 to 97°]"}, "shortest_distances_of_other_pairs_Å": {"Ge–Ge": 3.16}, "lowest_mixture_of_other_formulas": [{"formula": "TiN", "space_group": "Fm-3m", "share_of_atoms": 0.417, "formation_energy_eV_per_atom": -1.943, "structure_is_from": "the Materials Project"}, {"formula": "Ti5Ge3N", "space_group": "P6_3/mcm", "share_of_atoms": 0.375, "formation_energy_eV_per_atom": -1.053, "structure_is_by_analogy": true}, {"formula": "TiSb2", "space_group": "I4/mcm", "share_of_atoms": 0.125, "formation_energy_eV_per_atom": -0.417, "structure_is_from": "the Materials Project"}, {"formula": "TiSb", "space_group": "P6_3/mmc", "share_of_atoms": 0.083, "formation_energy_eV_per_atom": -0.567, "structure_is_from": "the Materials Project"}], "energy_above_that_mixture_meV_per_atom": 114}, "structure": {"cell": {"a": 3.164, "c": 12.64}, "sites": [["Ti", "2g", 0, 0, 0.3266], ["Ti", "2h", "1/3", "2/3", 0.1598], ["Ge", "1a", 0, 0, 0], ["Sb", "1d", "1/3", "2/3", 0.5], ["N", "2i", "2/3", "1/3", 0.2438]], "relaxed_in": "r²SCAN", "before_relaxation": {"source": "a calculated one from the Open Quantum Materials Database", "space_group": "P-6m2", "cell": {"a": 3.156, "c": 12.75}, "sites": [["Ti", "2g", 0, 0, 0.3267], ["Ti", "2h", "1/3", "2/3", 0.1589], ["Ge", "1a", 0, 0, 0], ["Sb", "1d", "1/3", "2/3", 0.5], ["N", "2i", "2/3", "1/3", 0.2433]]}}, "notes_on_the_results": {"notes": ["Through its 3 N, each Ti shares edges with 3 Ti, and corners with 9 Ti (Ti–N–Ti 97 to 180°). That count leaves out Ge and Sb.", "The formation energy is relative to ω-Ti (lower in r²SCAN than its usual form), diamond Ge, rhombohedral Sb and N₂ molecules.", "No lower state came from starting with parallel or opposed spins. The first, coarse run had moments, which died in the relaxation."]}, "run_times": {"relaxation_and_ground_state": ["The learned potential PET-MAD, first guess at the structure, which DFT may not use (8 atoms): 13 s on 4 vCPUs (AMD EPYC).", "r²SCAN single point, 11 runs (8 atoms): from 7 s (363 k-points, light settings) to 19 s (1,024 k-points) on 4 vCPUs (AMD EPYC), summing to 2.4 min.", "r²SCAN single point, 2 runs (16 atoms, spin-polarised, light settings): 14 s (216 k-points) and 15 s (288 k-points) on 16 vCPUs (AMD EPYC).", "r²SCAN relaxation, 3 runs (8 atoms): from 12 s (1,024 k-points, 5 steps) to 22 s (432 k-points, spin-polarised, 9 steps) on 16 vCPUs (AMD EPYC), summing to 54 s.", "r²SCAN single point with band energies (8 atoms, 588 k-points, bands at 204 k-points): 28 s on 4 vCPUs (AMD EPYC).", "r²SCAN single point with density of states (8 atoms, 243 k-points, 1,944-point k-mesh for the density of states): 16 s on 4 vCPUs (AMD EPYC).", "r²SCAN+SOC single point with density of states (8 atoms, 243 k-points, 1,944-point k-mesh for the density of states): 16 s on 16 vCPUs (AMD EPYC).", "Together these used 40 vCPU-minutes."]}}